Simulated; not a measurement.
{"formula": "MgV2O6", "space_group": "Amm2", "property": "infrared spectrum", "method": {"name": "r²SCAN, from the harmonic vibrations at Γ and the Born charges", "program": "dft", "known_error": "In our tests of r²SCAN on 200 measured infrared and Raman lines of 41 crystals, half of the frequencies were within 1.6% and nine in ten within 7%, soft ones worst, but no intensity was compared with a measurement."}, "notes": ["By symmetry, the optical modes are 3A2, seen in Raman spectra alone; and 7A1 + 7B1 + 7B2, seen in both Raman and infrared spectra.", "Only a few kinds of bond are examined in naming a mode's motion, so it may also stretch others.", "The lines are at their harmonic, transverse frequencies. Stability away from Γ wasn't calculated. Intensities are areas, averaged over directions and for a mole of the formula as it's written. A relative one has the largest as 100, and is null where symmetry forbids the line. Brackets give the direction of the field that is absorbed. Only the main shares of the kinetic energy are given.", "The remaining notes are on the crystal's structure and ground state.", "In our tests on thirteen oxides of pentavalent V, the gap in r²SCAN was from 13% narrower than the measured one to 30% wider, and more often wider."], "caution": "The crystal's structure or ground state is in some doubt; see the notes after the results.", "structure": {"cell": {"a": 5.134, "b": 5.42, "c": 9.587}, "sites": [["Mg", "2a", 0, 0, 0], ["V", "2a", 0, 0, 0.3756], ["V", "2b", 0.5, 0, 0.4986], ["O", "2a", 0, 0, 0.205], ["O", "2b", 0.5, 0, 0.6624], ["O", "8f", 0.2426, 0.2228, 0.44]], "relaxed_in": "r²SCAN", "starting_structure": "a calculated one from the Materials Project"}, "values": {"infrared_active_lines": 21, "strongest_line_cm-1": 318, "its_intensity_km_per_mol": 2597, "total_intensity_km_per_mol": 8601, "highest_polar_longitudinal_frequency_cm-1": 1106, "lines": [{"frequency_cm-1": 61, "symmetry": "B2 (∥ b)", "relative_intensity": 0, "raman_active": true, "kinetic_energy": "O 82%, V 17%"}, {"frequency_cm-1": 134, "symmetry": "B2 (∥ b)", "relative_intensity": 0, "raman_active": true, "kinetic_energy": "V 63%, O 37%"}, {"frequency_cm-1": 145, "symmetry": "B1 (∥ a)", "relative_intensity": 1, "raman_active": true, "kinetic_energy": "O 91%"}, {"frequency_cm-1": 207, "symmetry": "A2", "relative_intensity": null, "raman_active": true, "kinetic_energy": "O 100%"}, {"frequency_cm-1": 211, "symmetry": "B1 (∥ a)", "relative_intensity": 2, "raman_active": true, "kinetic_energy": "O 75%"}, {"frequency_cm-1": 236, "symmetry": "B1 (∥ a)", "relative_intensity": 41, "raman_active": true, "kinetic_energy": "Mg 38%, O 32%, V 30%"}, {"frequency_cm-1": 239, "symmetry": "B2 (∥ b)", "relative_intensity": 1, "raman_active": true, "kinetic_energy": "O 89%"}, {"frequency_cm-1": 249, "symmetry": "A1 (∥ c)", "relative_intensity": 1, "raman_active": true, "kinetic_energy": "V 53%, Mg 25%, O 22%"}, {"frequency_cm-1": 318, "symmetry": "B1 (∥ a)", "relative_intensity": 100, "raman_active": true, "kinetic_energy": "O 80%", "motion": "stretches V–O"}, {"frequency_cm-1": 343, "symmetry": "B2 (∥ b)", "relative_intensity": 3, "raman_active": true, "kinetic_energy": "O 72%"}, {"frequency_cm-1": 354, "symmetry": "B1 (∥ a)", "relative_intensity": 45, "raman_active": true, "kinetic_energy": "O 71%, V 24%"}, {"frequency_cm-1": 383, "symmetry": "A1 (∥ c)", "relative_intensity": 9, "raman_active": true, "kinetic_energy": "Mg 64%, V 21%, O 15%"}, {"frequency_cm-1": 404, "symmetry": "B2 (∥ b)", "relative_intensity": 14, "raman_active": true, "kinetic_energy": "Mg 66%, O 26%"}, {"frequency_cm-1": 433, "symmetry": "A2", "relative_intensity": null, "raman_active": true, "kinetic_energy": "O 100%", "motion": "stretches V–O"}, {"frequency_cm-1": 452, "symmetry": "A1 (∥ c)", "relative_intensity": 0, "raman_active": true, "kinetic_energy": "O 79%, V 20%"}, {"frequency_cm-1": 496, "symmetry": "B1 (∥ a)", "relative_intensity": 22, "raman_active": true, "kinetic_energy": "V 55%, O 32%"}, {"frequency_cm-1": 498, "symmetry": "A2", "relative_intensity": null, "raman_active": true, "kinetic_energy": "O 100%", "motion": "stretches V–O"}, {"frequency_cm-1": 616, "symmetry": "B2 (∥ b)", "relative_intensity": 2, "raman_active": true, "kinetic_energy": "O 95%", "motion": "stretches V–O"}, {"frequency_cm-1": 642, "symmetry": "B2 (∥ b)", "relative_intensity": 32, "raman_active": true, "kinetic_energy": "O 56%, V 43%", "motion": "stretches V–O"}, {"frequency_cm-1": 713, "symmetry": "B1 (∥ a)", "relative_intensity": 0, "raman_active": true, "kinetic_energy": "O 78%, V 22%", "motion": "stretches V–O"}, {"frequency_cm-1": 732, "symmetry": "A1 (∥ c)", "relative_intensity": 3, "raman_active": true, "kinetic_energy": "O 93%", "motion": "stretches V–O"}, {"frequency_cm-1": 778, "symmetry": "A1 (∥ c)", "relative_intensity": 3, "raman_active": true, "kinetic_energy": "O 96%", "motion": "stretches V–O"}, {"frequency_cm-1": 984, "symmetry": "A1 (∥ c)", "relative_intensity": 41, "raman_active": true, "kinetic_energy": "O 78%, V 22%", "motion": "stretches V–O"}, {"frequency_cm-1": 1076, "symmetry": "A1 (∥ c)", "relative_intensity": 8, "raman_active": true, "kinetic_energy": "O 74%, V 26%", "motion": "stretches V–O"}]}, "ground_state": {"method": "r²SCAN", "program": "dft", "energy_above_hull_meV_per_atom": 81, "magnetic_order": "none"}, "notes_on_the_results": {"notes": ["The Born charges, as means over directions and each element's atoms, are 2.40 for Mg, 4.12 for V and −1.77 for O. A line's dipole needn't follow from the mean Born charges, since their principal values run from 1.74 to 3.09 for Mg, from 2.27 to 7.41 for V and from −3.82 to −0.37 for O.", "The remaining notes are on the crystal's structure and ground state.", "The crystal lies 81 meV per atom above another structure of this formula, one built by analogy with a form of NiV₂O₆, in space group C2/c.", "Another structure of this formula, a measured one (COD 1522587) in space group C2/m, lies 68 meV per atom below the crystal."]}, "run_times": {"this_property": ["r²SCAN DFPT Γ-point phonons, permittivity and Born charges with their ground state (9 atoms, 120 k-points, further k-points of its own for the field's response): 16 s on 16 vCPUs (AMD EPYC)."]}}